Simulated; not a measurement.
{"property": "how strain changes a hop's barrier", "host": "WC-type TaN", "formula": "TaN", "defect": "Si on a site of Ta paired with a vacancy of Ta", "symbol": "Si_Ta–v_Ta", "method": "Plane-wave PAW DFT, in a supercell of 96 sites with 5×5×4 k-points, Methfessel–Paxton smearing of 0.2 eV and the defect's own symmetry, at 0 K and without vibrations, dispersion or spin–orbit coupling. The starts are the lowest form and the highest saddle of the lowest path for long-range travel that a search with elastic bands had found in r²SCAN, without strain and with an older build. That path keeps the vacancy within 4.2 Å of the guest. PBEsol relaxed the atoms to 0.005 eV/Å without strain, and to 0.01 at each strain of the series. The saddle, to twice those forces, came from a minimum-mode search on 2×2×2 k-points that tested its curvature and order once but not its ends, and was mostly followed by relaxations across that mode and our own Newton steps along it. r²SCAN and RPBE each moved the atoms again, without strain. Each method has its own lattice and elastic constants, and its cutoff's middle is 510 eV in PBEsol, 570 eV in r²SCAN and 510 eV in RPBE. Each relaxed cell was searched for lower electronic states of that symmetry. A strained one starts from the unstrained structure and magnetic order, so another form may come lower under strain. Dipoles come from the stress less the perfect supercell's, averaged over the defect's own symmetry.", "known_error": "This kind missed its check against measurements. The main methods missed five measured migration volumes, all small and four of them in metals, by 93% of their mean size on average, and one in its sign. PBEsol came within 15% on average of ten activation volumes of diffusion in Cu, Ag, Au and Al, but those are mostly the vacancy's formation. Five interstitials' anisotropies at rest in bcc metals came within 4% on average, though four were measured only as one range. No compound or saddle's anisotropy was checked. The k-mesh suits the barrier and the migration volume, in which its error mostly cancels, but is coarse for each state's own relaxation volume and dipole. ", "definitions": "Strain and stress are positive in tension. The conventional cell's a lies along x and its b in the plane of x and y, and tensors are listed as xx, yy, zz, yz, xz and xy. The elastic dipole is minus the formation energy's slope in the strain, with the atoms' chemical potentials fixed. The relaxation volume is that energy's slope in the pressure, where 1 Å³ is 6.24 meV/GPa. It's the crystal's change of volume at a fixed number of sites. An atom's listed neighbours are only its nearest, and may leave out bonds that are over about a tenth longer. So these volumes and the series leave out the new site that a vacancy's atom may take elsewhere, which its formation volume and enthalpy would include. The barrier is the saddle's energy over the lowest form's, which needn't lie beside it, and leaves out the defect's formation. The migration dipole is the saddle's less the mean over the lowest form's orientations, and a positive migration volume means that pressure raises the barrier. Under biaxial strain the crystal is a film on the named plane with a free face, and under uniaxial stress a bar along the named direction with free sides, both by linear elasticity. Slopes are for the printed orientation under each equivalent plane or direction. The series takes at each sign the one that lowers the energy most, as if the defect could turn, and does so for the form and the saddle separately, so it gives the easiest copy of this hop, which needn't be enough for long-range travel. The barrier's slopes hold only while a strain splits the lowest form's orientations by less than kT.", "notes": ["In this host the slopes under biaxial strain or uniaxial stress may depend on the k-mesh. In three of eight repeats on a finer k-mesh in non-cubic metals, a single defect's slope under biaxial strain or uniaxial stress moved by 12 to 17%, while its volume held.", "Without strain, one such path runs only within one plane, or any equivalent one, and the search found none as low that spreads further."], "host_crystal": {"space_group": "P-6m2", "a_b_c_Å": {"PBEsol": [2.924, 2.924, 2.871], "r²SCAN": [2.936, 2.936, 2.885], "RPBE": [2.964, 2.964, 2.913]}, "volume_per_atom_Å3": {"PBEsol": 10.63, "r²SCAN": 10.77, "RPBE": 11.08}, "bulk_modulus_GPa": {"PBEsol": 359, "r²SCAN": 356, "RPBE": 319}, "elastic_constants_in_PBEsol_GPa": {"C11": 666, "C12": 216, "C13": 156, "C33": 852, "C44": 254, "C66": 225}}, "lowest_form": {"structure_in_PBEsol": {"point_group_within_0.04_Å": "3m", "in_words": "One Si has 3 N at 1.80 Å, and lies 0.96 Å from a site of Ta, which in the perfect crystal has 6 neighbours at a mean 2.22 Å. A site of Ta, which in the perfect crystal has 6 neighbours at a mean 2.22 Å, is empty, with 6 N at 2.22 to 2.32 Å from its middle.", "nearest_atoms_Å": ["Si 0.00 0.00 0.96", "N 0.00 1.72 0.44", "N 1.49 -0.86 0.44", "N -1.49 -0.86 0.44", "N 1.55 -0.89 -2.44", "N -1.55 -0.89 -2.44", "N 0.00 1.79 -2.44"]}, "change_in_the_cell's_moment_μB": {"PBEsol": 0.0, "r²SCAN": 1.1, "RPBE": 0.0}, "guest's_moment_μB": {"PBEsol": 0.0, "r²SCAN": 0.0, "RPBE": 0.0}, "Bader_charges_and_volumes_in_PBEsol": "Si +2.23 e and 7.7 Å³; the perfect host's N -1.57 e and 9.6 Å³; the perfect host's Ta +1.57 e and 11.6 Å³", "elastic_dipole_eV": {"PBEsol": [-9.2, -9.2, -14.2, 0.0, 0.0, 0.0], "r²SCAN": [-8.9, -8.9, -13.1, 0.0, 0.0, 0.0], "RPBE": [-7.9, -7.9, -12.4, 0.0, 0.0, 0.0]}, "relaxation_volume_Å3": {"PBEsol": -4.7, "r²SCAN": -4.6, "RPBE": -4.6}}, "saddle": {"structure_in_PBEsol": {"point_group_within_0.04_Å": "m", "in_words": "One Si has 2 N at 2.03 Å, and lies 0.32 Å from a site of Ta, which in the perfect crystal has 6 neighbours at a mean 2.22 Å. One Ta lies between the sites, with 2 N at 1.91 to 1.93 Å. A site of Ta, which in the perfect crystal has 6 neighbours at a mean 2.22 Å, is empty, with 6 N at 2.25 to 2.43 Å from its middle. A second has the same distances.", "nearest_atoms_Å": ["Si -1.82 1.05 -0.11", "Ta 0.59 -0.34 0.04", "N -0.17 0.10 1.74", "N -0.17 0.10 -1.67", "N -1.56 2.58 -1.43", "N -3.01 0.06 -1.43", "N 1.41 -2.44 -1.40", "N 1.41 -2.44 1.47", "N 2.82 0.00 -1.40", "N 2.81 0.00 1.47", "N -1.66 -2.51 -1.45", "N 1.35 2.69 -1.45", "N -1.66 -2.52 1.52", "N 1.34 2.70 1.52"]}, "change_in_the_cell's_moment_μB": {"PBEsol": 0.0, "r²SCAN": 2.1, "RPBE": 1.5}, "guest's_moment_μB": {"PBEsol": 0.0, "r²SCAN": 0.0, "RPBE": 0.0}, "Bader_charges_and_volumes_in_PBEsol": "Si +1.08 e and 10.6 Å³; Ta +1.80 e and 14.2 Å³", "elastic_dipole_eV": {"PBEsol": [2.9, -2.9, -8.6, 0.4, -0.8, -5.0], "r²SCAN": [3.4, -1.8, -6.8, 0.8, -1.3, -4.6], "RPBE": [4.5, -0.2, -6.0, 0.7, -1.2, -4.1]}, "relaxation_volume_Å3": {"PBEsol": -1.1, "r²SCAN": -0.6, "RPBE": -0.1}}, "hop": {"largest_moves_between_its_ends": "Ta by (1.4, 2.4, 0.0) Å and Si by (0.4, 0.7, 0.0) Å", "barrier_eV": {"PBEsol": 3.62, "r²SCAN": 3.77, "RPBE": 3.32}, "migration_dipole_eV": {"PBEsol": [12.1, 6.3, 5.6, 0.4, -0.8, -5.0], "r²SCAN": [12.4, 7.1, 6.3, 0.8, -1.3, -4.6], "RPBE": [12.4, 7.7, 6.5, 0.7, -1.2, -4.1]}, "migration_volume_Å3": {"PBEsol": 3.6, "r²SCAN": 3.9, "RPBE": 4.5}, "slopes_of_the_barrier": {"meV_per_%_of_biaxial_strain": {"(0 0 1)": {"PBEsol": -163, "r²SCAN": -173, "RPBE": -178}}, "meV_per_%_of_strain_under_uniaxial_stress": {"[1 0 0], [0 1 0]": {"PBEsol": -95, "r²SCAN": -95, "RPBE": -94}, "[1 1 0]": {"PBEsol": 17, "r²SCAN": 6, "RPBE": -2}}}, "classical_rates_with_an_assumed_prefactor_of_1e13_per_s": {"at_400_°C": {"log10_of_hops_per_s": {"PBEsol": -14.1, "r²SCAN": -15.2, "RPBE": -11.8}, "factor_at_1_GPa_of_pressure": {"PBEsol": 0.68, "r²SCAN": 0.66, "RPBE": 0.62}, "range_of_the_methods_in_decades": 3.4}}}, "agreement_of_the_methods": "Each of the defect's volumes and slopes has 3 methods. Of the 6 that aren't close to zero, they differ on the sign of 1 (the uniaxial slope for the barrier on [1 1 0]), and their range is a median 14% of the largest size.", "series_in_PBEsol": {"hydrostatic_pressure": {"volume_change_%": [-1.5, 0.0, 1.5], "pressure_GPa": [5.57, 0.0, -5.19], "lowest_form": {"mean_distance_from_Si_to_its_3_nearest_N_Å": [1.792, 1.799, 1.805], "mean_distance_from_an_empty_site_of_Ta_to_its_neighbours_Å": [2.254, 2.27, 2.285]}, "saddle": {"mean_distance_from_Si_to_its_2_nearest_N_Å": [2.074, 2.029, 2.017], "mean_distance_from_an_empty_site_of_Ta_to_its_neighbours_less_any_that_has_left_its_site_Å": [2.315, 2.333, 2.352]}, "barrier_eV": [3.733, 3.617, 3.49]}, "biaxial_strain_on_(0 0 1)": {"strain_%": [-2.0, -1.0, 0.0, 1.0, 2.0], "stress_GPa": [-17.87, -8.59, 0.0, 7.93, 15.24], "volume_change_per_unit_strain": 1.63, "lowest_form": {"mean_distance_from_Si_to_its_3_nearest_N_Å": [1.782, 1.79, 1.799, 1.808, 1.818], "mean_distance_from_an_empty_site_of_Ta_to_its_neighbours_Å": [2.242, 2.256, 2.27, 2.283, 2.298]}, "saddle": {"mean_distance_from_Si_to_its_2_nearest_N_Å": [1.966, 1.996, 2.029, 2.066, 2.113], "mean_distance_from_an_empty_site_of_Ta_to_its_neighbours_less_any_that_has_left_its_site_Å": [2.305, 2.319, 2.333, 2.347, 2.358]}, "barrier_eV": [3.875, 3.763, 3.617, 3.435, 3.216]}, "uniaxial_stress_along_[1 0 0]_unless_another_is_named": {"strain_%": [-1.0, 0.0, 1.0], "stress_GPa": [-6.01, 0.0, 5.63], "volume_change_per_unit_strain": 0.58, "lowest_form": {"mean_distance_from_Si_to_its_3_nearest_N_Å": [1.796, 1.799, 1.802], "mean_distance_from_an_empty_site_of_Ta_to_its_neighbours_Å": [2.265, 2.27, 2.275]}, "saddle": {"direction": ["[1 1 0]", null, "[1 0 0]"], "mean_distance_from_Si_to_its_2_nearest_N_Å": [2.042, 2.029, 2.056], "mean_distance_from_an_empty_site_of_Ta_to_its_neighbours_less_any_that_has_left_its_site_Å": [2.328, 2.333, 2.338]}, "barrier_eV": [3.596, 3.617, 3.526]}}, "run_times": ["PBEsol relaxation and search for lower states of the perfect supercell, in the DFT code (96 atoms): 102 s on 32 vCPUs (AMD EPYC).", "PBEsol relaxation and search for lower states, in the DFT code (95 atoms): 623 s on 32 vCPUs (AMD EPYC).", "PBEsol relaxations and searches for lower states under strain of the perfect supercell, in the DFT code, 4 runs (96 atoms): 244 to 981 s each on 32 vCPUs (AMD EPYC, Intel Xeon).", "PBEsol relaxations and searches for lower states under strain, in the DFT code, 3 runs (95 atoms): 692 to 6,272 s each on 32 vCPUs (AMD EPYC, Intel Xeon).", "PBEsol saddle search, in the DFT code (95 atoms): 391 s on 32 vCPUs (AMD EPYC).", "PBEsol saddle search and search for lower states, in the DFT code (95 atoms): 5,459 s on 32 vCPUs (Intel Xeon).", "PBEsol saddle searches and searches for lower states under strain, in the DFT code, in which at least one calculation stopped for want of memory, 3 runs (95 atoms): 1,221 to 4,847 s each on 32 vCPUs (AMD EPYC, Intel Xeon).", "PBEsol saddle searches and searches for lower states under strain, in the DFT code, 3 runs (95 atoms): 4,183 to 6,501 s each on 32 vCPUs (AMD EPYC, Intel Xeon).", "r²SCAN relaxation and search for lower states of the perfect supercell, in the DFT code (96 atoms): 177 s on 32 vCPUs (AMD EPYC).", "r²SCAN relaxation and search for lower states, in the DFT code (95 atoms): 2,451 s on 32 vCPUs (AMD EPYC 9755).", "r²SCAN saddle search and search for lower states, in the DFT code (95 atoms): 8,403 s on 32 vCPUs (AMD EPYC 9755).", "RPBE relaxation and search for lower states of the perfect supercell, in the DFT code (96 atoms): 99 s on 32 vCPUs (AMD EPYC).", "RPBE relaxation and search for lower states, in the DFT code (95 atoms): 1,302 s on 32 vCPUs (AMD EPYC 9755).", "RPBE saddle search and search for lower states, in the DFT code (95 atoms): 3,022 s on 32 vCPUs (AMD EPYC 9755)."]}